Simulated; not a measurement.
{"formula": "Hf2N", "space_group": "P4_2/mnm", "property": "optical response and colour of a metal", "method": {"name": "r²SCAN", "program": "dft", "known_error": "In our tests on 21 metals, its reflectance near 633 nm missed the measured one by 4 percentage points in the median, but by 19 to 28 in copper, TiN and AuAl₂, and in an earlier test by 38 in VN."}, "notes": ["The spectrum is that of independent particles, without local fields or spin–orbit coupling. The free electrons' damping isn't calculated, but taken as 0.1 eV. The transitions between bands are smeared by 0.1 eV, and their lifetimes, which would smooth peaks and dips, are left out.", "A reflectance is a flat surface's at normal incidence, and the colour is that of its mirror reflection in daylight. They and ε are means over polarisations. The film is free-standing and has that mean ε, and the sunlight is AM1.5G. The sphere is far smaller than the wavelength, and a value for a range is a mean over photon energy.", "The lowest plasmon is taken as the first energy at which ε₁ rises through zero with an ε₂ under 2, or under 5 if that zero is sharp. The strongest peak of energy loss can lie far higher. Over 8 eV ε₁ often grazes zero, so the plasmon can be many eV wide, and another zero could have counted. Its energy hasn't been tested against measurement."], "caution": "The crystal's structure or ground state is in some doubt; see the notes after the results.", "values": {"unscreened_plasma_energy_of_free_electrons_eV": 4.28, "least_unscreened_plasma_energy_over_polarisations_eV": 3.34, "polarisation_of_plasmon_and_onset": "along c", "lowest_plasmon_eV": 18.15, "interband_onset_eV": null, "reflectance_percent": {"450 nm": 40, "550 nm": 41, "633 nm": 44, "650 nm": 45}, "permittivity_at_633_nm": {"ε1": 2.2, "ε2": 13}, "interband_ε2": {"0.5 eV": 17, "0.75 eV": 20, "1 eV": 23, "1.25 eV": 21, "1.5 eV": 16, "2 eV": 12, "3 eV": 11, "5 eV": 7.4}, "colour_CIELAB": {"L*": 70, "a*": 3, "b*": 2, "C*": 4}, "sunlight_absorbed_by_an_opaque_piece_percent": 49, "daylight_through_a_10_nm_film_percent": 36, "width_of_hyperbolic_range_eV": 0.0, "absorption_of_a_small_sphere_in_water_um2_per_um3": {"400 to 700 nm": 18, "700 to 1350 nm": 7.4}, "mean_interband_ε2_from_800_to_2500_nm": 20}, "structure": {"cell": {"a": 5.325, "c": 3.25}, "sites": [["Hf", "4f", 0.2953, 0.2953, 0], ["N", "2a", 0, 0, 0]], "relaxed_in": "r²SCAN", "starting_structure": "a calculated one from the Materials Project"}, "ground_state": {"method": "r²SCAN", "program": "dft", "energy_above_hull_meV_per_atom": 13, "magnetic_order": "none"}, "notes_on_the_results": {"notes": ["The free electrons' plasma energy is 4.28 eV (3.3 across c and 5.7 along c). The plasmon is given for light polarised along c, where the crystal conducts best. That polarisation's ε₁ first rises through zero at 2.04 eV, but with an ε₂ of 7.5 that is too damped to count as a plasmon. The lowest zero that is sharp, or has little loss, is the plasmon at 18.15 eV.", "Up to 8 eV, the mean ε₂ of the transitions between bands has local peaks of 23 at 1.0 eV and 9.1 at 7.4 eV. For light polarised along c, the ε₂ of the transitions between bands is already over 1 at 0.3 eV, the lowest energy that is looked at, so no onset is given. A clear window, in which it stays under 1 just above the plasmon, is looked for only where the plasmon lies under 5 eV.", "At 633 nm, by axis, ε is 3.6 + 15i across c and −0.78 + 7.5i along c. Depending on the polarisation, it reflects 46% across c and 40% along c, a contrast of 6 points.", "The absorption of a small sphere of it in water has no strong, clear peak between 0.5 and 5 eV, but rises to 45 μm² per μm³ by 5 eV. The sphere's plasmon needs ε₁ near −3.5 and a small ε₂.", "From 0.60 eV to 2.03 eV, ε₁ is negative for one polarisation and positive for another, and that is the widest of several such stretches. But to count as hyperbolic it has to be larger in size than ε₂ in both, and no such range is 0.05 eV wide. Within that stretch it comes nearest at 0.89 eV, where ε is 11 + 27i across c and −26 + 20i along c.", "The remaining notes are on the crystal's structure and ground state.", "Another structure of this formula, one from OQMD in space group Pnnm, lies 7 meV per atom below the crystal."]}, "run_times": {"this_property": ["r²SCAN single point with independent-particle optics (6 atoms, 648 k-points, 49 empty bands): 21 min on 4 vCPUs (AMD EPYC)."]}}